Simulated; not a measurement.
{"formula": "SrBiS2F", "space_group": "P4/nmm", "property": "point defect", "of": {"defect": "La on Sr's site"}, "method": {"name": "HSE06 supercell at one k-point, with the atoms held where r²SCAN+rVV10 left them after a search in PBEsol, and corrected for its size", "program": "VASP 6.6.1, with our DFT code for the band gap and the permittivities, and pydefect 0.10.1 for the correction", "known_error": "Twenty donors' levels were 0.13 eV from measured ones on average, but the eight deeper than 0.1 eV were 0.3 off and the worst 1.2."}, "notes": ["Charges from +1 to −1 were calculated, in a supercell of 80 atoms whose images lie 11.4 Å apart. There, at one mean-value k-point, away from Γ, VASP relaxed eight defect structures with PBEsol, and then, with r²SCAN+rVV10, the best at each charge that the defect held. A relaxation stops, often at its first step in the second functional, once it is predicted to gain under 4 meV more in the first or 8 meV in the second, and that gain is counted. One that runs out of steps may have up to 50 meV left. The size correction (after Kumagai and Oba) uses a static permittivity taken as 15 to over 200 by axis. In our DFT code's perturbation theory with r²SCAN a polar vibration is imaginary, at 76i cm⁻¹, so the crystal has no static permittivity of its own, and that vibration is taken as real and very soft.", "Only the nearest neighbours are listed, so longer bonds may be left out.", "A shallow level's depth isn't the hybrid's own, since the model takes its mass and permittivity from the study in r²SCAN.", "The remaining notes are on the crystal's structure and ground state.", "The ground state's two gaps alone don't show whether spin–orbit coupling has inverted the bands.", "Without spin–orbit coupling, the gap in r²SCAN+rVV10 of a compound of Pb, Bi or Po can be far wider than the real one, as it is in PbTe and Bi₂Te₃.", "With spin–orbit coupling a gap in r²SCAN+rVV10 is usually too narrow, unless the bands are inverted, so it needn't be nearer the real one than the gap without."], "caution": "Some of these results are doubtful; see the notes after them.", "structure": {"origin_choice": 2, "cell": {"a": 4.03, "c": 13.905}, "sites": [["Sr", "2c", 0.25, 0.25, 0.1031], ["Bi", "2c", 0.25, 0.25, 0.6315], ["S", "2c", 0.25, 0.25, 0.3891], ["S", "2c", 0.25, 0.25, 0.81], ["F", "2a", 0.75, 0.25, 0]], "relaxed_in": "r²SCAN+rVV10", "starting_structure": "a measured one from the Crystallography Open Database"}, "values": {"host_band_gap_eV": 1.22, "stable_charges": [1, 0], "further_charges_may_be_stable": true, "transition_levels": [{"charges": "+1/0", "above_valence_band_eV": 1.22, "below_conduction_band_eV": 0.0, "kind": "shallow donor"}]}, "ground_state": {"method": "r²SCAN+rVV10", "program": "our DFT code", "energy_above_hull_meV_per_atom": 0, "magnetic_order": "none"}, "notes_on_the_results": {"notes": ["By its imaginary polar vibration the perfect crystal would distort at 0 K, and these numbers are for the undistorted form.", "VASP then ran HSE06 on two of the defect's structures and on the perfect cell, with the atoms held. Those are the states that were stable in r²SCAN or might become so, with any other spin that lay lowest in PBEsol but that neither of the two could hold, and the hybrid hasn't tested any other charge. The valence-band top is the perfect cell's highest level, moved by r²SCAN's step from its k-point to the true top, and the gap of 1.2 eV is HSE06's by our DFT code. These values leave out spin–orbit coupling, which narrows the ground state's gap by 0.51 eV.", "As the Fermi level rises through the gap, the defect's charge goes from +1 to 0. (+1/0) is shallow: no deeper state of its electron was found, and a hydrogen-like model with a calculated band mass of 0.24 free-electron masses binds it by under 0.01 eV. No negative state was found to be stable in the gap.", "Counting from the valence-band top, the study from r²SCAN+rVV10's energies, in the same gap, has (+1/0) shallow, under 0.01 eV from the conduction-band bottom by a hydrogen-like model.", "At a charge of +1, it has 4 F at 2.42 Å and 4 S at 3.04 Å, where Sr had 4 F at 2.47 Å and 4 S at 3.10 Å.", "In HSE06 some of the charge is in a band at a charge of 0, so that state is left out.", "Where La has a partly filled d or f shell, its levels are less sure, since its structures and spins come from semilocal functionals, and a hybrid too can misplace such a shell. At a charge of −1 the extra electrons spread widely from each of the search's usual starting structures that settled in PBEsol, whose conduction band lies too low. So three distorted starting structures were relaxed again at a k-point where that band lies 1.14 eV higher. None gave a settled structure with those electrons localised in the gap. A DX centre isn't ruled out.", "These further numbers aren't settled. A state at a charge of 0 isn't counted, since some of the charge is in a band. If it is counted, then by HSE06's own states, at +1 and 0, (+1/0) lies 0.34 eV inside the conduction band. The energy of so spread an electron depends on the cell. At its one k-point, the perfect crystal's lowest empty level lies 0.70 eV above the conduction-band bottom, and the electron gains up to 0.07 eV by exchange with itself."]}, "run_times": {"this_property": ["Our DFT code, r²SCAN single point, 2 runs (10 atoms): 7 s (36 k-points) and 11 s (243 k-points) on 4 vCPUs (AMD EPYC).", "Our DFT code, r²SCAN single point with band energies, 6 runs (10 atoms): from 6 s (36 k-points, bands at 8 k-points) to 10 s (147 k-points, bands at 4 k-points) on 4 vCPUs (AMD EPYC), summing to 48 s.", "Our DFT code, HSE06 single point with band energies (10 atoms, 98 k-points, bands at 1 k-point): 52 s on 16 vCPUs (AMD EPYC).", "Our DFT code, r²SCAN DFPT Γ-point phonons, permittivity and Born charges with their ground state (10 atoms, 128 k-points, 2,000-point k-mesh for the density and further k-points of its own for the field's response): 80 s on 16 vCPUs (AMD EPYC).", "pydefect, finite-size charge corrections, 8 runs: 3 to 4 s each on 4 vCPUs, summing to 29 s.", "Its runs, timed or not, include those on the perfect crystal, and the semilocal search for the defect's structures."]}}